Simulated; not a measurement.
{"formula": "Fe5Al3", "space_group": "Cmmm", "property": "Bader charges", "method": {"name": "r²SCAN, with Bader's analysis of the density", "program": "our DFT code", "known_error": "In our tests on over 100 crystals, our DFT code's and VASP's mean charges of an element differed by 0.01 e in the median, and by about 0.3 e at most, in perchlorates, where our DFT code's match a calculation with all the electrons."}, "notes": ["Sites are numbered by element in the order of the structure's list, and are given only where an element's atoms differ by 0.05 e or more.", "A Bader charge is not an oxidation state: in a salt it's usually smaller, and in an alloy it also counts how the atoms share the space.", "Our own script averages the atoms' charges, and gives any maximum of the density on a bond between two like atoms of a non-metal or metalloid to those atoms.", "Electrons between the atoms, as in an electride, count as an atom's unless the density has a maximum there.", "The remaining notes are on the crystal's structure and ground state.", "r²SCAN puts the magnetic metals Cr, Fe and Co too low in energy beside many of their compounds, so one that has been made can seem unstable, most of all where that element is among its competing phases.", "r²SCAN can give a metal moments that are too large, or that the real one lacks, and can choose the wrong order."], "structure": {"cell": {"a": 5.395, "b": 8.638, "c": 4.305}, "sites": [["Fe", "2a", 0, 0, 0], ["Fe", "4e", 0.25, 0.25, 0], ["Fe", "4h", 0.2557, 0, 0.5], ["Al", "2b", 0.5, 0, 0], ["Al", "4j", 0, 0.2426, 0.5]], "relaxed_in": "r²SCAN", "starting_structure": "a calculated one from the Alexandria database"}, "values": {"mean_charges_e": {"Fe": -0.81, "Al": 1.35}, "charges_of_unlike_sites_e": {"Fe1": -0.06, "Fe2": -0.98, "Fe3": -1.02, "Al1": 1.41, "Al2": 1.32}, "mean_basin_volumes_Å3": {"Fe": 15.3, "Al": 7.9}}, "ground_state": {"method": "r²SCAN", "program": "our DFT code", "energy_above_hull_meV_per_atom": 82, "magnetic_order": "ferromagnetic"}, "notes_on_the_results": {"notes": ["The remaining notes are on the crystal's structure and ground state.", "Another structure of this formula, one built by analogy with a form of Ni₅Al₃, in space group Cmmm too, with much the same sites, lies 33 meV per atom below the crystal."]}, "run_times": {"this_property": ["Our DFT code, r²SCAN single point with Bader charges (8 atoms, 960 k-points, spin-polarised): 41 s on 16 vCPUs (AMD EPYC)."]}}